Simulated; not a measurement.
{"formula": "KNaFe2Cl6", "space_group": "C2/c", "property": "electric field gradients and quadrupole couplings", "method": {"name": "r²SCAN+U+rVV10 (U = 2.5 eV on Fe)", "program": "dft", "known_error": "In our tests on 74 crystals, none a known magnet or with a U, 83 quadrupole couplings lay typically 10% from the measured ones, but small ones can be far off, and in four salts with nearly degenerate d orbitals Fe's Mössbauer splittings were mostly 1.6 to 3 times too large."}, "notes": ["The gradients are for atoms at rest. Vzz is the tensor's principal value of largest size. A coupling is the size of eQVzz/h, for the isotope's tabulated quadrupole moment Q (Stone, IAEA, INDC(NDS)-0833, 2021). A site's number counts its element's sites in the structure's order.", "The gradients are those of the magnetic state, whose order, uneven filling of the orbitals or slight distortion can give a site a gradient or an asymmetry that the structure's symmetry forbids. Where it makes a site's atoms differ, the largest is given. An NQR line leaves out the hyperfine field of that order, which would split it.", "The remaining notes are on the crystal's structure and ground state.", "In our tests on five chlorides and bromides, the gap in r²SCAN with a U was up to 1.5 eV too narrow.", "r²SCAN+U+rVV10 can choose the wrong magnetic order, or give one to a crystal that really has none."], "caution": "Some of these results are doubtful; see the notes after them.", "values": {"sites": {"K": {"Vzz_1e21_V_per_m2": 0.51, "asymmetry": 0.17, "isotope": "39K", "quadrupole_coupling_size_MHz": 0.739, "highest_NQR_line_MHz": 0.371}, "Na": {"Vzz_1e21_V_per_m2": 0.23, "asymmetry": 0.96, "isotope": "23Na", "quadrupole_coupling_size_MHz": 0.569, "highest_NQR_line_MHz": 0.325}, "Fe": {"Vzz_1e21_V_per_m2": 16.1, "asymmetry": 0.23}, "Cl1": {"Vzz_1e21_V_per_m2": 8.3, "asymmetry": 0.15, "Vzz_axis": "towards a neighbouring Fe", "isotope": "35Cl", "quadrupole_coupling_size_MHz": 16.4, "highest_NQR_line_MHz": 8.23}, "Cl2": {"Vzz_1e21_V_per_m2": 8.1, "asymmetry": 0.75, "Vzz_axis": "at 26° to its shortest bond (to Fe)", "isotope": "35Cl", "quadrupole_coupling_size_MHz": 16.0, "highest_NQR_line_MHz": 8.71}, "Cl3": {"Vzz_1e21_V_per_m2": 7.81, "asymmetry": 0.1, "Vzz_axis": "towards a neighbouring Fe", "isotope": "35Cl", "quadrupole_coupling_size_MHz": 15.4, "highest_NQR_line_MHz": 7.73}}}, "structure": {"cell": {"a": 13.348, "b": 11.186, "c": 7.035, "beta": 102.44}, "sites": [["K", "4e", 0, 0.1718, 0.25], ["Na", "4e", 0, 0.5901, 0.25], ["Fe", "8f", 0.2217, 0.1022, 0.7371], ["Cl", "8f", 0.1076, 0.4021, 0.1276], ["Cl", "8f", 0.1417, 0.0401, -0.0009], ["Cl", "8f", 0.1464, 0.278, 0.6249]], "relaxed_in": "r²SCAN+U+rVV10 (U = 2.5 eV on Fe)", "starting_structure": "a calculated one from the Alexandria database"}, "ground_state": {"method": "r²SCAN+U+rVV10", "program": "dft", "energy_above_hull_meV_per_atom": 54, "magnetic_order": "antiferromagnetic"}, "notes_on_the_results": {"notes": ["By Löwdin's projections, Cl1's p orbital along the axis of Vzz holds 1.81 electrons, and the two across it 1.94 each on average; Cl2's p orbital along the axis of Vzz holds 1.81 electrons, and the two across it 1.93 each on average; Cl3's p orbital along the axis of Vzz holds 1.81 electrons, and the two across it 1.94 each on average. These counts move charge from anions to cations, so they compare only between sites with like neighbours, and to about 0.03 electron. In our tests an imbalance of under 0.2 electron followed the gradient poorly.", "Where the asymmetry is near 1, Vzz's sign and axis say little.", "The remaining notes are on the crystal's structure and ground state.", "The electrons with a U may settle in several states, and this is the lowest that a search found in this cell."]}, "run_times": {"this_property": ["r²SCAN+U+rVV10 single point with electric field gradients (20 atoms, 90 k-points, spin-polarised): 98 s on 16 vCPUs (Intel Xeon).", "r²SCAN+U+rVV10 single point (20 atoms, 90 k-points, spin-polarised): 2.3 min on 16 vCPUs (Intel Xeon).", "Together these used 62 vCPU-minutes."]}}